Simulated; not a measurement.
{"formula": "BaSrCu2Se2F2", "space_group": "P4mm", "property": "lattice thermal conductivity", "of": {"temperature_K": 300}, "method": {"name": "the phonons' Boltzmann equation with three-phonon, four-phonon and isotope scattering, and wave-like tunnelling between branches, on forces from r²SCAN", "program": "The DFT code, phono3py 4.13 and FourPhonon 1.3, with our own scripts for the force constants", "known_error": "In our tests near 300 K, some in PBEsol, crystals that were too anharmonic for this method or had imaginary modes came out at 0.3 to 4 times the measured value."}, "notes": ["Ba and Sr are ordered here on sites with like surroundings, over which a real sample may mix them at random. The conductivity is the ordered model's. Scattering by disorder is left out, so the disordered alloy's may be several times lower, above all where it mixes unlike masses.", "An element's sites are numbered in the order in which the structure lists them.", "Wavevectors q are in the reciprocal axes of the conventional cell.", "The remaining notes are on the crystal's structure and ground state.", "r²SCAN puts Cu's and Ag's filled d levels too high, so such a compound's gap is typically 0.6 to 1.1 eV too narrow, and can close."], "caution": "Some of these results are doubtful; see the notes after them.", "structure": {"cell": {"a": 4.134, "c": 9.022}, "sites": [["Ba", "1a", 0, 0, 0], ["Sr", "1b", 0.5, 0.5, 0.3323], ["Cu", "2c", 0.5, 0, 0.659], ["Se", "1a", 0, 0, 0.501], ["Se", "1b", 0.5, 0.5, 0.8199], ["F", "2c", 0.5, 0, 0.1803]], "relaxed_in": "r²SCAN", "starting_structure": "a calculated one from the Open Quantum Materials Database"}, "values": {"conductivity_W_per_m_K": null}, "ground_state": {"method": "r²SCAN", "program": "dft", "energy_above_hull_meV_per_atom": 6, "magnetic_order": "none"}, "notes_on_the_results": {"notes": ["The conductivity isn't settled, since at 300 K the calculated widths of its phonons are on average 26.7% of their frequencies, counting none as over 100%, and we trust this perturbation theory only up to 8%. Without four-phonon scattering, whose calculated rates are unsure once they are so high, the mean width would be 12.9%. The fitted force constants give no imaginary phonon.", "The solution itself came to 0.63 W/(m K), as a mean over directions. That and the figures below may be far off, and count as no values. In our tests, crystals that were too anharmonic mostly came out at 0.4 to 0.9 times their measured conductivities, but CuI at 4 times. The force constants were fitted to the forces in 140 randomly displaced supercells, with Born charges found by perturbation theory with r²SCAN.", "By direction, the solution came to 0.81 W/(m K) in the plane of a and b, and 0.29 along c.", "The heat capacity is 2.05 MJ/(m³ K). In displacements as large as classical thermal motion's, the cubic forces are 25% of the harmonic ones. The strongest bonds set that figure, which says little of a loosely held atom. Over all the modes, most of which carry little heat, the phonons' widths are on average 26.7% of their frequencies, and would be 12.9% without four-phonon scattering. Four-phonon collisions make 25% of the scattering of those that carry the heat.", "Half of the heat is carried by phonons below 230 cm⁻¹, and nine tenths below 302, in a spectrum that reaches 367. Half is carried by free paths of over 1.4 nm, in modes that hold 6.8% of the heat capacity. Half is carried by phonons that are faster than 1.6 km/s, and half by those that live longer than 0.87 ps. These medians follow whichever modes still carry the heat, so more scattering can raise them. Those figures are of the mean over directions. In the worst one, half of the heat is carried by modes that hold 0.39% of the heat capacity, and the carriers' velocities have a median component that way of 1.5 km/s, and their lifetimes a median of 0.84 ps. In the best, those are 5.2%, 1.3 km/s and 0.87 ps.", "By frequency, in steps of 50 cm⁻¹ from zero, the shares of the heat are 7, 14, 10, 2, 34, 22 and 10%. By branch, counted from the lowest at each wavevector, the first 6 carry 2, 3, 1, 2, 2 and 1%, and the other 18 together 88%.", "These are the 8 modes with the largest shares of the heat on this mesh of 1,183 wavevectors, each with its number of equivalent wavevectors, its frequency, speed and lifetime, and their joint share: branch 24 at q = (1/13, 0, 1/7), ×8, 319 cm⁻¹, 9.2 km/s, 0.54 ps, 1.8%; branch 24 at q = (1/13, 1/13, 1/7), ×8, 306 cm⁻¹, 6.2 km/s, 1.0 ps, 1.6%; branch 2 at q = (1/13, 0, 0), ×4, 12 cm⁻¹, 1.8 km/s, 10 ps, 1.4%; branch 24 at q = (2/13, 1/13, 3/7), ×16, 309 cm⁻¹, 3.9 km/s, 0.72 ps, 0.9%; branch 24 at q = (1/13, 0, 2/7), ×8, 341 cm⁻¹, 6.5 km/s, 0.51 ps, 0.8%; branch 21 at q = (1/13, 0, 1/7), ×8, 240 cm⁻¹, 4.6 km/s, 0.87 ps, 0.8%; branch 24 at q = (2/13, 0, 2/7), ×8, 308 cm⁻¹, 4.5 km/s, 0.91 ps, 0.7%; branch 24 at q = (2/13, 1/13, 2/7), ×16, 303 cm⁻¹, 3.3 km/s, 0.84 ps, 0.7%. The modes nearest Γ also stand for the longer waves that the mesh misses, so their shares, and those of the lowest frequencies, depend on the mesh. The four-phonon rates are sampled at random, so the lifetime and share of a mode that is scattered mostly that way can be far off.", "It would be 65% higher without four-phonon scattering, the same with one isotope of each element, and 2% lower by relaxation times, which treat every collision as resisting the flow. The rise without four-phonon scattering is more than those collisions' share suggests, partly since it rests on modes with little other scattering, which are sampled coarsely. Tunnelling between modes gives 33% of it, or 0.21 W/(m K), which is left out of the shares of the heat above. In grains of 100 nm, whose walls scatter every phonon, it is 0.63 W/(m K), or 100% as much. That includes 0.21 W/(m K) of tunnelling, which was calculated again with the walls' scattering added to the modes' widths. Of the heat in those grains, tunnelling aside, half is carried below 230 cm⁻¹ and nine tenths below 301, and the lowest three branches carry 6%. With tunnelling, the conductivity within such a grain is 0.80 W/(m K) along a, 0.80 along b and 0.28 along c. Tunnelling isn't calculated again for the mean values without four-phonon scattering and with one isotope of each element, but is held at 0.21 W/(m K).", "By the fitted force constants, the lowest optical mode at Γ is 26 cm⁻¹, moving the atoms mostly perpendicular to c, with 70% of its kinetic energy on Cu and 27% on Se (15% on Se1 and 12% on Se2); and the lowest mode of the waves that double the cell, at Z, is 11 cm⁻¹, moving the atoms mostly perpendicular to c, with 50% of its kinetic energy on Cu, 26% on Se (14% on Se2 and 12% on Se1) and 13% on Ba. Under 40 cm⁻¹ the fit can be off by tens of cm⁻¹, and can hide a weak instability. A mode can be low because its atoms are heavy, so these shares needn't show which atom is held most loosely.", "At 300 K its phonons are strongly damped. Heat then also shifts their frequencies, which is left out, and can change the value by a third or more.", "A separate calculation of its harmonic spectrum, by frozen waves, found no imaginary mode at its own wavevectors."]}, "run_times": {"this_property": ["Drawing of randomly displaced supercells: 1 s on 4 vCPUs (AMD EPYC).", "r²SCAN single point, 130 runs: from 13 s (24 atoms, 12 k-points) to 38 s (32 atoms, 12 k-points) on 4 vCPUs (AMD EPYC), summing to 58 min.", "r²SCAN single point, 14 runs: from 13 s (40 atoms, 12 k-points) to 26 s (40 atoms, 3×3×3 k-mesh) on 16 vCPUs, summing to 3.8 min.", "r²SCAN DFPT permittivity and Born charges with their ground state (8 atoms, 100 k-points, further k-points of its own for the field's response): 73 s on 4 vCPUs (AMD EPYC).", "phono3py and FourPhonon, phonon Boltzmann transport with three-phonon scattering and randomly sampled four-phonon processes, after a fit of force constants to given forces (8 atoms, 1,183 three-phonon q-points): 2.4 min on 16 vCPUs (AMD EPYC).", "Together these used 5.6 vCPU-hours."]}}